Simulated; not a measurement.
{"formula": "Hf2O(PO4)2", "space_group": "Cmce", "property": "band gap", "method": {"name": "HSE06, without phonons or spin–orbit coupling, but for the values that name the coupling", "program": "dft"}, "notes": ["The change that spin–orbit coupling makes to the gap is from HSE06 made self-consistent with it.", "Coordinates of k are in the reciprocal axes of the conventional cell."], "structure": {"cell": {"a": 6.61, "b": 8.661, "c": 11.864}, "sites": [["Hf", "8f", 0, 0.2059, 0.0621], ["P", "8f", 0, 0.1066, 0.3527], ["O", "4a", 0, 0, 0], ["O", "8f", 0, 0.0639, 0.6229], ["O", "8f", 0, 0.1383, 0.228], ["O", "16g", 0.1761, 0.1913, 0.415]], "relaxed_in": "r²SCAN", "starting_structure": "a calculated one from the Materials Cloud three-dimensional crystals database, as copied in the data set Massive Atomic Diversity"}, "values": {"band_gap_eV": 6.74, "gap_type": "indirect", "valence_top_at": "Γ", "conduction_bottom_at": "zone-boundary point k = (0.5, 0.5, 0.5)", "least_direct_gap_eV": 6.89, "least_direct_gap_at": "zone-boundary point k = (0.5, 0.5, 0.5)", "band_gap_with_spin_orbit_eV": 6.71, "least_direct_gap_with_spin_orbit_eV": 6.86}, "ground_state": {"method": "r²SCAN", "program": "dft", "energy_above_hull_meV_per_atom": 5, "band_gap_eV": 5.55, "band_gap_with_spin_orbit_eV": 5.52, "magnetic_order": "none"}, "notes_on_the_results": {"notes": ["The remaining notes are on the crystal's structure and ground state.", "The crystal lies 5 meV per atom above another structure of this formula, one from the Materials Project in space group C2/m."], "on_the_method": {"known_error": "In our tests on 19 crystals other than halides to which it gave over 6 eV, HSE06 missed the measured gap, mostly an edge of absorption, by 0.65 eV on average, and was usually too narrow."}}, "run_times": {"this_property": ["HSE06 single point with band energies, 2 runs (26 atoms): 23 s (16 k-points, bands at 2 k-points) and 32 s (18 k-points, bands at 5 k-points) on 16 vCPUs (AMD EPYC).", "HSE06+SOC single point with band energies (26 atoms, 16 k-points, bands at 2 k-points): 2.3 min on 32 vCPUs (AMD EPYC).", "Together these used 87 vCPU-minutes."]}}